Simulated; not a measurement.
{"material": "amorphous Sn₄₆Hf₃₀Zn₁₄In₁₀ oxide", "family": "amorphous oxide semiconductors", "design": {"base": "Sn", "second": "Hf", "second_percent": 30, "third": "In", "third_percent": 10, "fourth": "Zn", "fourth_percent": 14}, "nominal_atomic_percent": {"Hf": 10.68, "In": 3.56, "O": 64.41, "Sn": 16.37, "Zn": 4.98}, "method": "One cell of this glass, which learned potentials quenched from the melt and DFT then relaxed. One cell's values scatter about the glass's. Springs kept the hot anions from pairing. So fast a quench leaves more disorder than a real glass has, and the composition may really crystallise or unmix. VASP then calculated the cells in r²SCAN+rVV10 at one k-point, without spin. A cell counts as relaxed if no force is over 0.15 eV/Å. A learned potential proposes how the ions follow a strain or a field, and directions in which it slides are pinned. That can leave one cell's modulus a fifth too high. The moduli are Voigt's averages, an upper bound. Neighbours are counted within 1.32 times the cation's usual distance to its three nearest anions, and their means are over the cations. The mean bond length averages each kind of bond's median. The formation energy is from the elements' crystals and molecules, whose runs had their own cutoff and k-meshes, with no correction. The electrons' responses are plain r²SCAN's. ε∞ is from our DFT code, by perturbation theory on a 3×3×3 mesh, with the cells as VASP had relaxed them. The ions' part of κ is VASP's, with Born charges from a finite field at one k-point. The spectrum is VASP's, of independent electrons on a 3×3×3 mesh, with the empty bands raised by HSE06's shift. Tauc's line is fitted where α is 30,000 to 200,000 per cm, and no gap is given where it ends well below the cells' lowest transitions. The index is at 633 nm, from our DFT code's ε∞, with that spectrum's dispersion.", "check_against_measurements": {"summary": "Against measurements on dense films and bulk glasses of oxides and oxynitrides, this method's mean error, and its root-mean-square error in a change, were: density 1% low and 5% (45 cases); Young's modulus 18% low and 21% (29 cases); index 1% high and 3% (34 cases); dielectric constant κ 3% low and 37% (76 cases); Tauc gap 13% low and 23% (31 cases, and 1 with no value). Over amorphous materials of all sorts, they were 1% high and 2% for 50 bond lengths, and 1% high and 13% for 53 coordination numbers. No formation energy or thermal conductivity was compared. Those cases had ε∞ from VASP's finite field at one k-point, so the index and κ with our DFT code's ε∞ haven't been compared with measurements.", "properties": {"density": {"bar": "met", "least_change_taken_as_resolved": "12%"}, "Young's modulus": {"bar": "missed, with an error in a change of 21% (23% among films), against a bar of 11% and 64% for predicting no change", "least_change_taken_as_resolved": "26%"}, "refractive index": {"bar": "missed, with an error in a change of 4.1% among films, against a bar of 3.5% and 19% for predicting no change", "least_change_taken_as_resolved": "7%"}, "dielectric constant κ": {"bar": "missed, with an error in a change of 37% (45% among films), against a bar of 15% and 90% for predicting no change", "least_change_taken_as_resolved": "57%"}, "mean bond length": {"bar": "missed, with an error in a change of 2.7% among films, against a bar of 2% and 22% for predicting no change", "least_change_taken_as_resolved": "4%"}, "mean coordination number": {"bar": "missed, with an error in a change of 13% (15% among films), against a bar of 10% and 69% for predicting no change", "least_change_taken_as_resolved": "17%"}}}, "atoms_in_the_cell": {"Hf": 11, "In": 2, "O": 64, "Sn": 17, "Zn": 5}, "density_g_per_cm3": 7.496, "youngs_modulus_gpa": 125.809, "mean_coordination": 5.743, "mean_bond_length_angstrom": 2.074, "formation_energy_ev_per_atom": -2.367, "static_dielectric_constant": 16.305, "refractive_index": 2.117, "bulk_modulus_gpa": 108.068, "shear_modulus_gpa": 48.167, "electronic_dielectric_constant": 4.316, "hse06_gap_between_levels_at_gamma_ev": 2.974, "failures": [], "structure_from_the_learned_potential": {"cubic_cell_side_angstrom": 10.744, "positions_angstrom": {"Hf": [[4.191, 5.195, 9.503], [6.042, 6.436, 6.978], [6.62, 2.993, 6.387], [0.12, 3.895, 3.525], [5.014, 1.547, 8.829], [6.583, 6.854, 3.83], [2.773, 3.59, 6.368], [6.061, 4.107, 1.221], [2.864, 2.726, 1.208], [3.167, 6.775, 4.285], [7.87, 1.633, 3.235]], "In": [[4.609, 2.819, 3.964], [3.043, 10.012, 10.161]], "O": [[2.981, 1.996, 5.038], [7.962, 1.326, 5.556], [10.452, 3.723, 9.551], [2.57, 7.484, 6.215], [10.298, 5.396, 4.728], [2.392, 8.648, 8.487], [1.086, 2.17, 0.288], [7.141, 8.802, 4.364], [7.023, 7.801, 1.669], [3.852, 1.212, 10.72], [1.642, 0.191, 3.044], [4.766, 6.778, 2.793], [7.84, 10.259, 7.472], [10.672, 5.773, 7.6], [0.011, 8.562, 8.189], [7.148, 2.269, 8.455], [5.584, 1.283, 6.856], [2.773, 4.376, 0.015], [7.852, 6.733, 7.934], [4.382, 10.331, 8.576], [7.111, 5.249, 2.544], [8.777, 7.13, 3.205], [2.406, 4.974, 4.919], [10.061, 8.821, 1.63], [5.298, 0.225, 4.455], [3.196, 8.85, 3.681], [6.029, 4.652, 7.91], [3.237, 2.575, 8.316], [2.867, 10.174, 6.215], [8.112, 4.28, 0.234], [0.952, 6.756, 9.938], [8.946, 1.314, 0.333], [9.31, 2.856, 2.553], [5.835, 5.827, 0.016], [4.552, 9.432, 0.859], [9.124, 0.055, 3.5], [1.549, 0.356, 8.985], [1.527, 9.167, 0.508], [3.546, 6.869, 10.658], [4.617, 6.999, 8.25], [1.808, 6.87, 2.589], [5.0, 6.661, 5.213], [6.533, 2.239, 1.727], [4.765, 3.767, 5.915], [7.047, 10.651, 2.243], [9.876, 1.377, 8.411], [8.874, 9.442, 9.663], [5.268, 3.426, 10.133], [4.024, 1.269, 2.516], [7.305, 5.724, 5.423], [6.341, 0.498, 10.115], [10.636, 0.108, 6.167], [8.642, 3.717, 6.701], [6.653, 2.931, 4.308], [0.435, 8.898, 4.229], [5.876, 8.686, 6.669], [9.298, 7.688, 6.028], [10.368, 4.921, 1.624], [0.918, 2.845, 7.066], [2.739, 5.13, 7.959], [1.726, 3.276, 2.673], [4.353, 3.927, 2.212], [9.158, 6.873, 10.483], [10.51, 2.352, 4.699]], "Sn": [[9.807, 1.988, 6.511], [1.172, 2.345, 8.997], [1.198, 10.057, 7.355], [8.329, 9.161, 2.685], [8.752, 8.533, 7.752], [1.42, 8.933, 2.529], [6.619, 10.409, 5.816], [1.617, 6.796, 7.918], [10.508, 8.464, 10.443], [3.299, 0.089, 4.252], [9.85, 3.033, 0.592], [8.633, 6.052, 1.465], [5.467, 0.509, 1.208], [5.12, 7.506, 0.957], [9.12, 5.664, 6.341], [8.223, 0.674, 9.355], [4.01, 8.793, 7.288]], "Zn": [[7.225, 4.015, 9.301], [10.154, 5.556, 9.484], [0.114, 0.238, 4.228], [10.347, 7.296, 4.38], [1.973, 6.052, 0.825]]}}, "structure_relaxed_by_dft": {"cubic_cell_side_angstrom": 10.721, "positions_angstrom": {"Hf": [[4.171, 5.149, 9.46], [6.01, 6.407, 6.954], [6.598, 3.013, 6.348], [0.205, 3.926, 3.546], [5.014, 1.536, 8.8], [6.559, 6.844, 3.811], [2.753, 3.592, 6.361], [6.075, 4.093, 1.194], [2.87, 2.69, 1.178], [3.142, 6.771, 4.263], [7.854, 1.649, 3.221]], "In": [[4.52, 2.93, 3.933], [3.036, 9.977, 10.126]], "O": [[2.986, 1.987, 5.059], [7.948, 1.364, 5.525], [10.461, 3.724, 9.565], [2.544, 7.444, 6.187], [10.266, 5.4, 4.731], [2.387, 8.62, 8.46], [1.078, 2.107, 0.309], [7.139, 8.775, 4.375], [6.974, 7.783, 1.705], [3.849, 1.188, 10.686], [1.656, 0.202, 3.015], [4.736, 6.728, 2.788], [7.858, 10.262, 7.44], [10.628, 5.757, 7.59], [10.717, 8.557, 8.159], [7.127, 2.246, 8.434], [5.557, 1.306, 6.812], [2.714, 4.318, 10.676], [7.829, 6.698, 7.928], [4.389, 10.294, 8.546], [7.105, 5.227, 2.548], [8.763, 7.111, 3.205], [2.351, 4.925, 4.844], [10.041, 8.82, 1.635], [5.294, 0.139, 4.44], [3.197, 8.828, 3.657], [6.017, 4.624, 7.901], [3.253, 2.594, 8.303], [2.868, 10.133, 6.183], [8.124, 4.262, 0.244], [0.926, 6.748, 9.915], [8.926, 1.312, 0.361], [9.316, 2.885, 2.585], [5.824, 5.806, 10.714], [4.532, 9.388, 0.857], [9.104, 0.071, 3.502], [1.566, 0.366, 8.935], [1.513, 9.163, 0.501], [3.519, 6.798, 10.641], [4.585, 6.96, 8.233], [1.781, 6.856, 2.58], [4.972, 6.703, 5.203], [6.524, 2.227, 1.717], [4.741, 3.841, 5.908], [7.043, 10.628, 2.245], [9.86, 1.388, 8.41], [8.835, 9.416, 9.655], [5.264, 3.401, 10.11], [4.035, 1.283, 2.518], [7.264, 5.692, 5.407], [6.33, 0.482, 10.101], [10.606, 0.127, 6.147], [8.608, 3.715, 6.703], [6.574, 2.92, 4.279], [0.459, 8.9, 4.242], [5.904, 8.656, 6.707], [9.249, 7.678, 6.007], [10.414, 4.92, 1.636], [0.918, 2.852, 7.067], [2.715, 5.12, 7.921], [1.775, 3.221, 2.676], [4.332, 3.954, 2.135], [9.124, 6.865, 10.494], [10.543, 2.382, 4.707]], "Sn": [[9.787, 1.997, 6.504], [1.182, 2.351, 8.995], [1.194, 10.034, 7.317], [8.314, 9.138, 2.694], [8.711, 8.51, 7.737], [1.414, 8.927, 2.522], [6.622, 10.386, 5.803], [1.591, 6.784, 7.907], [10.476, 8.45, 10.423], [3.31, 0.1, 4.234], [9.869, 3.009, 0.625], [8.648, 6.009, 1.491], [5.457, 0.483, 1.215], [5.091, 7.463, 0.953], [9.083, 5.657, 6.33], [8.211, 0.677, 9.35], [4.008, 8.759, 7.259]], "Zn": [[7.254, 3.998, 9.267], [10.089, 5.54, 9.466], [0.132, 0.303, 4.206], [10.34, 7.298, 4.388], [1.918, 5.985, 0.822]]}}, "run_times": ["r²SCAN response to a field in our DFT code, 4 runs (99 to 101 atoms): 35 to 42 s each on one H100."]}